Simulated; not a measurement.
{"formula": "LaFeSi", "space_group": "Pnma", "property": "magnetic ordering temperature, exchange couplings and magnons", "method": {"name": "r²SCAN linear response, with a classical Monte Carlo", "program": "The DFT code and UppASD 6.0.2"}, "notes": ["The spins are turned slightly, with all the electrons free to relax, and the energy is mapped on E = −Σ J e·e over pairs of unit vectors, so a positive J favours parallel spins.", "The Curie–Weiss temperature is much rougher than an ordering temperature, and can have the wrong sign where couplings compete.", "A coupling's neighbours are the number of such pairs that an atom of its first site has, on average.", "The remaining notes are on the crystal's structure and ground state.", "r²SCAN puts the magnetic metals Cr, Fe and Co too low in energy beside many of their compounds, so one that has been made can seem unstable, most of all where that element is among its competing phases.", "r²SCAN can give a metal moments that are too large, or that the real one lacks, and can choose the wrong order."], "caution": "Some of these results are doubtful; see the notes after them.", "values": {"neel_temperature_K": 329, "mean_field_temperature_K": 487, "curie_weiss_temperature_K": -352, "model_keeps_the_order": true, "magnon_bandwidth_meV": 241, "fastest_magnon_speed_km_per_s": 60, "slowest_magnon_speed_km_per_s": 39, "mean_spins_with_what_they_induce_μB": {"Fe": 2.28}, "chief_couplings": [{"pair": "Fe–Fe", "distance_Å": 3.31, "neighbours": 1, "spins": "parallel", "J_meV": 22.5}, {"pair": "Fe–Fe", "distance_Å": 3.31, "neighbours": 1, "spins": "opposed", "J_meV": -9.4}, {"pair": "Fe–Fe", "distance_Å": 4.41, "neighbours": 4, "spins": "half opposed", "J_meV": -17.3}, {"pair": "Fe–Fe", "distance_Å": 4.5, "neighbours": 4, "spins": "opposed", "J_meV": -19.2}, {"pair": "Fe–Fe", "distance_Å": 5.85, "neighbours": 2, "spins": "parallel", "J_meV": 21.3}, {"pair": "Fe–Fe", "distance_Å": 5.88, "neighbours": 1, "spins": "opposed", "J_meV": -7.9}, {"pair": "Fe–Fe", "distance_Å": 5.88, "neighbours": 1, "spins": "parallel", "J_meV": -2.3}, {"pair": "Fe–Fe", "distance_Å": 6.36, "neighbours": 4, "spins": "parallel", "J_meV": 2.9}]}, "structure": {"cell": {"a": 7.548, "b": 4.495, "c": 6.92}, "sites": [["La", "4c", 0.0228, 0.25, 0.1785], ["Fe", "4c", 0.3533, 0.25, 0.9271], ["Si", "4c", 0.1836, 0.25, 0.6079]], "relaxed_in": "r²SCAN", "starting_structure": "a guess, made by putting other elements into a known structure and scaling its cell"}, "ground_state": {"method": "r²SCAN", "program": "dft", "energy_above_hull_meV_per_atom": 152, "magnetic_order": "antiferromagnetic"}, "notes_on_the_results": {"notes": ["In this calculation it is a metal. The moment on La (0.11 μB) counts as induced, and not as a spin. Induced moments are by Hirshfeld's partitioning.", "All of one atom's couplings add up to: Fe +166 meV. In such a sum each counts as positive where it favours this order. The model fades them out between 12 and 24 Å, and each sum is of the faded ones, though the chief couplings are given whole. Pairs that the crystal's symmetry relates have different couplings in this order, which no Heisenberg model on a rigid lattice would give. One cause may be that the order strains the cell, so that the pairs' lengths differ from those listed by up to 0.02 Å. The couplings are therefore averaged for all but the magnons, and then add up to: Fe +126 meV. In the model, parallel spins lie 108 meV per spin above this order, with the structure held.", "In the model this order is stable against every small turn, so no spiral, canting or other order lies lower.", "Couplings that oppose this order cancel 40% of those that favour it. The Monte Carlo's figure is sensitive to errors in that share.", "The magnons are from linear spin-wave theory without anisotropy. The higher magnons would be broadened by the electrons' spin flips.", "The response is on a k-mesh of 216 points, with a smearing of 0.1 eV.", "A metal's distant couplings converge slowly. In our test on 142 metals of up to 16 atoms, by the force theorem, a k-mesh 1.5 times as fine, with the couplings faded out by 36 Å, changed the mean-field temperature by a median 1%. It changed those stiffnesses and magnon speeds that we would give as values by a median 3%, and one in ten by over 14%, and it reversed the order's stability against small turns in 9 of the metals.", "The remaining notes are on the crystal's structure and ground state.", "Another structure of this formula, one from the Materials Project in space group P4/nmm, lies 87 meV per atom below the crystal.", "In its magnetic order, a distortion shifts atoms by up to 0.01 Å, which is averaged out in the structure that is given."]}, "run_times": {"this_property": ["r²SCAN single point (24 atoms, 36 k-points, spin-polarised, light settings): 13 s on 16 vCPUs (Intel Xeon).", "r²SCAN single point with exchange couplings (24 atoms, 216 k-points, spin-polarised): 31 min on 16 vCPUs (Intel Xeon).", "UppASD, classical Heisenberg Monte Carlo temperature scan with the model's ground state and spin waves (8 spins and 3,940 couplings per cell, supercells of some thousands of spins): 7.6 min on 2 vCPUs (Intel Xeon).", "Together these used 8.6 vCPU-hours."]}}